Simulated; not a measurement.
{"formula": "MoO(PO4)", "space_group": "P-1", "property": "altermagnetism and spin splitting", "method": {"name": "r²SCAN+U (U = 2.7 eV on Mo)", "program": "dft", "known_error": "Its classing of a given order agreed with a second analysis for all 137 antiferromagnets in our tests, so it is as sure as the calculated order and structure."}, "notes": ["These values belong to the calculated collinear order, which may well not be the real one, and another order would have others.", "In the calculated order, spins are parallel out to 3.82 Å, and opposed in all of the Mo1–Mo1 pairs at 4.74 Å and in all of the Mo2–Mo2 pairs at 4.77 Å. An element's sites are numbered as they come in the structure. The real crystal's pattern can be another.", "The remaining notes are on the crystal's structure and ground state.", "The gap in r²SCAN+U may be too narrow, but a U on Mo or W can also open a gap in a crystal that is really a metal.", "r²SCAN+U can choose the wrong magnetic order, or give one to a crystal that really has none.", "A U can give moments to a compound with one d electron that really has none, as it does the metal SrVO₃, and VO₂, whose ions really pair."], "caution": "The crystal's structure or ground state is in some doubt; see the notes after the results.", "values": {"is_altermagnet": false, "largest_spin_moment_within_a_sphere_μB": 0.43}, "structure": {"cell": {"a": 7.179, "b": 7.441, "c": 7.561, "alpha": 88.85, "beta": 90.47, "gamma": 62.53}, "sites": [["Mo", "2i", 0.2013, 0.0388, 0.2692], ["Mo", "2i", 0.2963, 0.4541, 0.7717], ["P", "2i", 0.0291, 0.7379, 0.1051], ["P", "2i", 0.4768, 0.2578, 0.3945], ["O", "2i", 0.0206, 0.7573, 0.6706], ["O", "2i", 0.0536, 0.3987, 0.8104], ["O", "2i", 0.1008, 0.8293, 0.2552], ["O", "2i", 0.1443, 0.094, 0.009], ["O", "2i", 0.2204, 0.6138, 0.9911], ["O", "2i", 0.2968, 0.3787, 0.5201], ["O", "2i", 0.3379, 0.9088, 0.5007], ["O", "2i", 0.394, 0.1641, 0.2546], ["O", "2i", 0.4532, 0.6039, 0.7036], ["O", "2i", 0.4992, 0.2291, 0.8351]], "relaxed_in": "r²SCAN+U (U = 2.7 eV on Mo)", "starting_structure": "a calculated one from the Materials Project"}, "ground_state": {"method": "r²SCAN+U", "program": "dft", "energy_above_hull_meV_per_atom": 12, "magnetic_order": "antiferromagnetic"}, "notes_on_the_results": {"notes": ["It isn't an altermagnet, since an inversion takes one spin's atoms to the other's, which makes the two spins' bands the same at every k-point. None of the orders that were searched is one.", "The remaining notes are on the crystal's structure and ground state.", "Started from a learned potential's guess instead, DFT relaxes the crystal into another form, with space group P2_1/c and 12.40 Å³ per atom, which is 7 meV per atom lower.", "The crystal lies 12 meV per atom above another structure of this formula, one from the Materials Project in space group P4/n."]}}